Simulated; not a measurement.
{"formula": "ZrNbRu2Si2", "space_group": "Pm", "property": "electric field gradients and quadrupole couplings", "method": {"name": "r²SCAN", "program": "dft", "known_error": "In our tests on 74 crystals, 83 quadrupole couplings of various elements lay typically 10% from the measured ones, and within 25% four times in five, though small ones can be far off."}, "notes": ["The gradients are for atoms at rest. Vzz is the tensor's principal value of largest size. A coupling is the size of eQVzz/h, for the isotope's tabulated quadrupole moment Q (Stone, IAEA, INDC(NDS)-0833, 2021). A site's number counts its element's sites in the structure's order."], "caution": "Some of these results are doubtful; see the notes after them.", "structure": {"cell": {"a": 6.554, "b": 3.748, "c": 11.191, "beta": 90.42}, "sites": [["Zr", "1a", 0, 0, 0], ["Zr", "1a", 0.0007, 0, 0.5814], ["Zr", "1a", 0.5022, 0, 0.0829], ["Nb", "1a", 0.1398, 0, 0.2925], ["Nb", "1a", 0.5003, 0, 0.4978], ["Nb", "1a", 0.6328, 0, 0.7874], ["Ru", "1b", 0.3356, 0.5, 0.6672], ["Ru", "1b", 0.3339, 0.5, 0.913], ["Ru", "1b", 0.4706, 0.5, 0.2939], ["Ru", "1b", 0.8368, 0.5, 0.4144], ["Ru", "1b", 0.8359, 0.5, 0.1689], ["Ru", "1b", 0.9651, 0.5, 0.7882], ["Si", "1a", 0.2222, 0, 0.791], ["Si", "1a", 0.7254, 0, 0.2954], ["Si", "1b", 0.2107, 0.5, 0.129], ["Si", "1b", 0.2155, 0.5, 0.456], ["Si", "1b", 0.7028, 0.5, 0.6225], ["Si", "1b", 0.7074, 0.5, 0.952]], "relaxed_in": "r²SCAN", "starting_structure": "a calculated one from the Materials Project"}, "values": {"sites": {"Zr1": {"Vzz_1e21_V_per_m2": -2.87, "asymmetry": 0.89, "isotope": "91Zr", "quadrupole_coupling_size_MHz": 12.2, "highest_NQR_line_MHz": 3.29}, "Zr2": {"Vzz_1e21_V_per_m2": 3.7, "asymmetry": 0.54, "isotope": "91Zr", "quadrupole_coupling_size_MHz": 15.7, "highest_NQR_line_MHz": 4.49}, "Zr3": {"Vzz_1e21_V_per_m2": 2.75, "asymmetry": 0.9, "isotope": "91Zr", "quadrupole_coupling_size_MHz": 11.7, "highest_NQR_line_MHz": 3.15}, "Nb1": {"Vzz_1e21_V_per_m2": 2.86, "asymmetry": 0.84, "Vzz_axis": "along b", "isotope": "93Nb", "quadrupole_coupling_size_MHz": 22.1, "highest_NQR_line_MHz": 3.46}, "Nb2": {"Vzz_1e21_V_per_m2": -2.46, "asymmetry": 0.71, "Vzz_axis": "towards a neighbouring Si", "isotope": "93Nb", "quadrupole_coupling_size_MHz": 19.0, "highest_NQR_line_MHz": 3.04}, "Nb3": {"Vzz_1e21_V_per_m2": 2.71, "asymmetry": 0.97, "Vzz_axis": "along b", "isotope": "93Nb", "quadrupole_coupling_size_MHz": 21.0, "highest_NQR_line_MHz": 3.22}, "Ru1": {"Vzz_1e21_V_per_m2": null}, "Ru2": {"Vzz_1e21_V_per_m2": -2.49, "asymmetry": 0.55, "isotope": "101Ru", "quadrupole_coupling_size_MHz": 27.7, "highest_NQR_line_MHz": 7.88}, "Ru3": {"Vzz_1e21_V_per_m2": 0.79, "asymmetry": 0.34, "isotope": "101Ru", "quadrupole_coupling_size_MHz": 8.81, "highest_NQR_line_MHz": 2.59}, "Ru4": {"Vzz_1e21_V_per_m2": -2.72, "asymmetry": 0.8, "isotope": "101Ru", "quadrupole_coupling_size_MHz": 30.2, "highest_NQR_line_MHz": 8.26}, "Ru5": {"Vzz_1e21_V_per_m2": -2.76, "asymmetry": 0.56, "isotope": "101Ru", "quadrupole_coupling_size_MHz": 30.7, "highest_NQR_line_MHz": 8.72}, "Ru6": {"Vzz_1e21_V_per_m2": 2.02, "asymmetry": 0.72, "isotope": "101Ru", "quadrupole_coupling_size_MHz": 22.4, "highest_NQR_line_MHz": 6.21}, "Si1": {"Vzz_1e21_V_per_m2": -2.6, "asymmetry": 0.03}, "Si2": {"Vzz_1e21_V_per_m2": -2.5, "asymmetry": 0.05}, "Si3": {"Vzz_1e21_V_per_m2": 0.14, "asymmetry": 0.95}, "Si4": {"Vzz_1e21_V_per_m2": -0.33, "asymmetry": 0.51}, "Si5": {"Vzz_1e21_V_per_m2": -0.46, "asymmetry": 0.57}, "Si6": {"Vzz_1e21_V_per_m2": -0.37, "asymmetry": 0.32}}}, "ground_state": {"method": "r²SCAN", "program": "dft", "energy_above_hull_meV_per_atom": 26, "magnetic_order": "none"}, "notes_on_the_results": {"notes": ["In 10²¹ V/m², Vzz comes out as +0.3 (asymmetry 0.50) at Ru1. That isn't given as a value, since it changes much with the k-points.", "By Löwdin's projections, Nb1's d orbitals hold 4.27 electrons, and dxy + dx²−y² − (dxz + dyz)/2 − dz² is +0.09, with z along the axis of Vzz; Nb2's d orbitals hold 4.24 electrons, and dxy + dx²−y² − (dxz + dyz)/2 − dz² is +0.09, with z along the axis of Vzz; Nb3's d orbitals hold 4.25 electrons, and dxy + dx²−y² − (dxz + dyz)/2 − dz² is +0.10, with z along the axis of Vzz. These counts move charge from anions to cations, so they compare only between sites with like neighbours, and to about 0.03 electron. A positive imbalance makes Vzz more positive, but uneven p orbitals, which aren't counted, often outweigh it.", "At Zr1, Zr2, Zr3, Ru2, Ru3, Ru4, Ru5, Ru6, Si1, Si2, Si3, Si4, Si5 and Si6, a coarser mesh of k-points may change the gradient by up to a quarter, or by 0.04 × 10²¹ V/m² where it is small.", "Where the asymmetry is near 1, Vzz's sign and axis say little."]}, "run_times": {"this_property": ["r²SCAN single point with electric field gradients, 2 runs (18 atoms): 35 s (336 k-points) and 65 s (672 k-points) on 16 vCPUs (AMD EPYC).", "r²SCAN single point (18 atoms, 336 k-points): 50 s on 16 vCPUs (AMD EPYC).", "Together these used 40 vCPU-minutes."]}}